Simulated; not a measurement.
{"formula": "CaTiNi2", "space_group": "P4/mmm", "property": "plasma frequency and Fermi velocity", "method": {"name": "r²SCAN", "program": "The DFT code and BoltzTraP2 26.3.1", "known_error": "In our tests on 28 metals, its plasma frequencies missed the measured ones by 13% in the median and were mostly too high, most of all in the magnets Fe and FeSn, at 1.7 and 2.6 times the measured."}, "notes": ["BoltzTraP2 interpolated the bands from 288 irreducible k-points. The sums over the Fermi surface are at 300 K, without spin–orbit coupling. The plasma frequency is Drude's, unscreened. All electrons are taken to have one mean free path λ, which isn't calculated. Correlations that make electrons heavier are left out."], "structure": {"cell": {"a": 3.089, "c": 6.818}, "sites": [["Ca", "1a", 0, 0, 0], ["Ti", "1b", 0, 0, 0.5], ["Ni", "2h", 0.5, 0.5, 0.3139]], "relaxed_in": "r²SCAN", "starting_structure": "a calculated one from the Alexandria database"}, "values": {"plasma_frequency_eV": 4.2, "rms_fermi_velocity_1e5_m_per_s": 4.01, "resistivity_times_mean_free_path_1e-16_ohm_m2": 12.0, "lowest_plasma_frequency_eV": 3.12, "highest_plasma_frequency_eV": 4.64, "resistivity_times_mean_free_path_along_best_axis_1e-16_ohm_m2": 10.4, "resistivity_times_mean_free_path_along_worst_axis_1e-16_ohm_m2": 17.1}, "ground_state": {"method": "r²SCAN", "program": "dft", "energy_above_hull_meV_per_atom": 131, "magnetic_order": "none"}, "notes_on_the_results": {"notes": ["The plasma frequency is 4.64 eV in the ab plane and 3.12 along c, with a root mean square of 4.20. On their own k-mesh, these sums have 0.68 states per eV and atom at the Fermi level.", "The resistivity times λ is 10.4 × 10⁻¹⁶ Ω m² in the ab plane and 17.1 along c, with a harmonic mean of 12.0."]}, "run_times": {"this_property": ["r²SCAN single point with band energies, 3 runs (4 atoms, 648 k-points): from 12 s (bands at 126 k-points) to 15 s (bands at 288 k-points) on 4 vCPUs (Intel Xeon), summing to 40 s.", "BoltzTraP2, band interpolation and Boltzmann transport, 2 runs (4 atoms, 5 bands): 5 s (288 irreducible k-points) and 6 s (126 irreducible k-points) on 4 vCPUs (AMD EPYC).", "Together these used 3.4 vCPU-minutes."]}}